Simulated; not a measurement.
{"step": "SiHI3* → SiI3* + H*", "face": "TaSi₂(10-12)", "about": "Part of a network of reactions for the thermal atomic layer deposition of TaSi2 on itself. The slab was cut from the crystal at rev-vdW-DF2's lattice (a = 4.800, c = 6.586 Å), and is 7.6 Å thick, with its lowest 52% of atoms held and Si outermost. In rev-vdW-DF2 it had the lowest surface energy of 24 endings of 6 low-index faces that aren't polar, each in its smallest cell, at chemical potentials midway between those of the film's equilibria with its two neighbouring solids. In rev-vdW-DF2's tests of this slab with Cl, CO and an adatom, a finer k-mesh than the energies' moved an energy of adsorption by up to 0.009 eV (0.6%), a wider cell (where the site was the same) by 0.01 eV (0.7%), and more held layers by 0.06 eV (3.8%), where the percentages are of those energies' mean size.", "method": "Plane-wave PAW DFT in our DFT code. rev-vdW-DF2 made the structures and vibrations, from starts that learned potentials proposed, and r²SCAN+rVV10, optB88-vdW and RPBE are single points on those structures. optB88-vdW is close kin to rev-vdW-DF2, so their agreement shows little, and RPBE has no dispersion, so it binds large fragments too weakly. A star marks what is adsorbed. Each fragment is alone in its cell on a clean face, where a film that grows is crowded and rough. Energies are electronic, with no zero-point energy unless they say so. The slab is Ta27Si60, with its lowest 45 atoms held, in a cell of 1.53 nm² by 25 Å, with a dipole correction. Its k-mesh is 2×2 shifted for structures and 3×3 shifted for energies, which are extrapolated from a Gaussian smearing of 0.2 eV. Each energy had a search for lower electronic states. rev-vdW-DF2's also tested for a magnet, and the other methods have spin only where it found one. Wavenumbers are with the slab held still, so by the reduced mass the stretch of a bond to one of its atoms is too low, by up to about half where that atom is much the lighter. Reactants and products are each at their lowest found, and apart, from runs that aren't among those timed here. For a metal complex that any cycle doses, a whole silane, H2, O2, O3 and N2O, that is only among the forms in which it lands from the gas. Free molecules and solids were relaxed in rev-vdW-DF2 too, in cells and meshes of their own, and each method has one cutoff for them and the slab. Atoms count as bonded within 1.22 times the sum of their covalent radii plus 0.1 Å, and hollows of different stacking aren't told apart.", "search": "The learned potential PET-MAD began 36 scans and 80 guesses with the bonds half made, and refined the lowest, which it also tried at 24 other places. Another learned potential climbed from 32 copies of the lowest tops. DFT tried 2 of the lowest paths, and a lower one may exist. Moves between sites and conformers are taken to be faster than the step. One calculator jumped between all these structures, which is the likely cause of any warning on its trajectory's energy.", "known_errors": ["Against 15 barriers of small molecules on Ru, Rh, Ir and NiAl, derived from measurements (three are those of functionals that match molecular beams, one of them RPBE), the mean absolute error was 0.41 eV (46% of the mean size) in rev-vdW-DF2, 0.50 (55%) in r²SCAN+rVV10, 0.35 (39%) in optB88-vdW and 0.16 (18%) in RPBE. On average rev-vdW-DF2 put the 7 from the gas 0.56 eV (77%) too low, the 5 splittings on the surface 0.29 eV (31%) too low and the 3 recombinations 0.28 eV (22%) too high. In rev-vdW-DF2, 29 differences between them of over 0.2 eV (0.87 on average) were 58% off, and 86% had the right sign. So rev-vdW-DF2 missed our pass mark (0.2 eV and 25%, with differences under 50% off and 85% right in sign). RPBE met it. Trends between faces are barely tested. No measured case had a halogen, a precursor or a large ligand, or was on Mo or a silicide.", "A random 162 steps were searched again on PET-MAD alone, about three times as hard and from another seed. In rev-vdW-DF2 its top was over 0.1 eV lower (about 14% of a typical barrier) in 24, and that much higher in 11. Only 10 of the lower ones were converged saddles that lead to the products, and those were at most 0.5 eV lower.", "As a test of the program alone, VASP made r²SCAN+rVV10 single points on the same structures for 1099 steps of smaller fragments without spin. Its barriers differed from our DFT code's by a mean 0.004 eV (0.6% of their mean size), and by at most 0.03."], "outcome": "The top is a saddle that was converged on DFT's forces, with a negative curvature along its mode. DFT relaxations from its two sides gave the structures before and after it. Those could stop at 0.05 eV/Å, so either may be a shelf and no true minimum.", "top_above_the_reactants_eV": {"rev-vdW-DF2": 0.15, "r²SCAN+rVV10": 0.17, "optB88-vdW": 0.19, "RPBE": 0.33, "range": "0.18 eV, 86% of their mean size (0.04 eV without RPBE)"}, "top_above_the_free_molecule_eV": {"rev-vdW-DF2": -0.53, "r²SCAN+rVV10": -0.47, "optB88-vdW": -0.58, "RPBE": 0.68, "range": "1.26 eV, 223% of their mean size (0.11 eV without RPBE)", "signs": "differ, but only by RPBE's"}, "reaction_energy_eV": {"rev-vdW-DF2": -1.21, "r²SCAN+rVV10": -1.25, "optB88-vdW": -1.07, "RPBE": -0.89, "range": "0.36 eV, 33% of their mean size (0.18 eV without RPBE)", "signs": "agree"}, "rates": {"about": "By transition-state theory, at kT/h over the highest in free energy of the top and the two sides, with no tunnelling, diffusion or count of equivalent paths. Where two fragments meet, a constant is per site, and is to be multiplied by both coverages. The adsorbate's atoms vibrate harmonically on a rigid slab, with imaginary modes and those under 50 cm⁻¹ raised to that, which understates the entropy of what is loosely bound.", "°C": [200, 300, 400], "forward": {"rev-vdW-DF2_zero_point_change_to_the_top_eV": -0.03, "rev-vdW-DF2_prefactor_over_the_top_at_300_°C_per_s": "4.5e+12", "log10_rate_constant_per_s": {"rev-vdW-DF2": [11.3, 11.6, 11.8], "r²SCAN+rVV10": [11.2, 11.5, 11.7], "optB88-vdW": [10.9, 11.3, 11.5], "RPBE": [9.4, 10.0, 10.4], "range": [1.9, 1.6, 1.4], "range_without_RPBE": [0.4, 0.3, 0.3]}}, "backward": {"rev-vdW-DF2_zero_point_change_to_the_top_eV": -0.02, "rev-vdW-DF2_prefactor_over_the_top_at_300_°C_per_s": "5.7e+12", "log10_rate_constant_per_s": {"rev-vdW-DF2": [-1.6, 0.9, 2.7], "r²SCAN+rVV10": [-2.2, 0.5, 2.3], "optB88-vdW": [-0.5, 1.8, 3.5], "RPBE": [-0.1, 2.2, 3.8], "range": [2.1, 1.7, 1.5], "range_without_RPBE": [1.7, 1.3, 1.2]}}, "from_the_gas": {"about": "Of an ideal gas that is trapped at every collision, and then either leaves or takes this step, on 15 sites a nm².", "collisions_per_site_and_s_at_10_Pa": [4000.0, 3600.0, 3300.0], "log10_chance_per_collision": {"rev-vdW-DF2": [0.0, -0.3, -0.6], "r²SCAN+rVV10": [-0.2, -0.6, -1.0], "optB88-vdW": [0.0, -0.1, -0.3], "RPBE": [-11.9, -10.5, -9.5], "range": [11.9, 10.4, 9.2], "range_without_RPBE": [0.2, 0.5, 0.7]}}}, "in_rev-vdW-DF2": {"apart": {"SiHI3*": "no bond to the slab", "H*": "H to 1 Si and 1 Ta", "SiI3*": "Si to 1 Ta; I to 1 Si and 1 Ta"}, "along_the_path": {"before": {"eV_against_the_top_on_the_structures_mesh": -0.12, "parting_Si2–H3_Å": 1.53, "bonded": "no bond to the slab"}, "top": {"eV_against_the_top_on_the_structures_mesh": 0.0, "parting_Si2–H3_Å": 1.6, "bonded": "H to 1 Ta"}, "after": {"eV_against_the_top_on_the_structures_mesh": -1.15, "parting_Si2–H3_Å": 2.63, "bonded": "Si to 1 Si and 1 Ta; H to 2 Ta; I to 1 Ta; I to 1 Si"}}, "at_the_top": {"bonds_to_the_slab_Å": {"H3–Ta(s)": [1.99]}, "own_bonds_Å": {"I1–Si2": 2.49, "Si2–H3": 1.6, "Si2–I4": 2.48, "Si2–I5": 2.49}, "bader_charge_e": -0.22, "bader_charges_e": {"I1": -0.41, "Si2": 1.56, "H3": -0.59, "I4": -0.38, "I5": -0.4}, "work_function_eV": {"clean": 4.94, "with_it": 4.87}, "d_band_centre_of_the_bonded_atoms_when_clean_eV": 0.61, "largest_move_of_a_slab_atom_Å": 0.1, "wavenumbers_cm-1": "161i 7 16 19 40 45 58 72 77 138 346 355 447 732 1586", "structure_Å": "I1 0.00 0.00 3.11; Si2 -1.60 -1.65 2.15; H3 -1.41 -1.11 0.66; I4 -1.10 -3.86 3.15; I5 -3.90 -0.96 2.79; Ta(s) -1.10 -1.84 -1.16"}}, "notes": ["SiHI3* is taken as it lands from the gas, with no full bond from its Si to the slab. A form with one may be much lower, and may be the one in which it lands on another face.", "In RPBE the reactant lies above the free molecule at this structure, so that method's rates here mean little."], "run_times": ["a search for a fragment's poses with the learned potential PET-MAD (92 atoms): 1,065 s on 16 vCPUs (AMD EPYC).", "a search for a step's saddles with the learned potential PET-MAD (92 atoms): 4,406 s on 16 vCPUs (AMD EPYC).", "rev-vdW-DF2 search for a saddle and its ends in our DFT code, with the learned potential PET-MAD choosing the steps, 2 runs (92 atoms): 1,080 to 1,139 s each on 16 vCPUs (AMD EPYC).", "rev-vdW-DF2 relaxation of a slab in our DFT code (87 atoms): 36 s on 16 vCPUs (AMD EPYC).", "rev-vdW-DF2 single point on a slab in our DFT code, with a search for lower electronic states, 3 runs (87 to 92 atoms): 24 to 462 s each on 16 vCPUs (AMD EPYC).", "r²SCAN+rVV10 single point on a slab in our DFT code, with a search for lower electronic states, 2 runs (87 to 92 atoms): 135 to 217 s each on 16 vCPUs (AMD EPYC).", "optB88-vdW single point on a slab in our DFT code, with a search for lower electronic states, 2 runs (87 to 92 atoms): 43 to 99 s each on 16 vCPUs (AMD EPYC).", "RPBE single point on a slab in our DFT code, with a search for lower electronic states, 2 runs (87 to 92 atoms): 48 to 84 s each on 16 vCPUs (AMD EPYC).", "searches for saddles and their ends with a learned potential, and not DFT (92 atoms): 25 s on one shared H100.", "rev-vdW-DF2 force constants of an adsorbate by finite differences in our DFT code (92 atoms): 871 s on 16 vCPUs (AMD EPYC)."]}